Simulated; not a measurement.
{"formula": "VZn8", "space_group": "I4/mmm", "property": "magnetic moments under pressure", "method": {"name": "r²SCAN, from cells of slightly less and more volume with the shape and atoms relaxed, at 0 K", "program": "dft", "known_error": "In our tests of r²SCAN on three strongly magnetic metals, the net moment's fall with pressure was within 12% of the measured one in two of them, but three times too small in YFe₂, and in 29 crystals whose d ln m/d ln V was 1 or more, another meta-GGA found no magnetic order in half, and typically differed by a factor of two in the rest."}, "notes": ["The remaining notes are on the crystal's structure and ground state.", "r²SCAN can give a metal moments that are too large, or that the real one lacks, and can choose the wrong order."], "structure": {"cell": {"a": 8.232, "c": 3.756}, "sites": [["V", "2a", 0, 0, 0], ["Zn", "8h", 0.33, 0.33, 0], ["Zn", "8i", 0.3361, 0, 0]], "relaxed_in": "r²SCAN", "starting_structure": "a calculated one from the Alexandria database"}, "values": {"log_moment_slope_with_log_volume": 1.8, "hydrostatic_bulk_modulus_GPa": 94.2}, "ground_state": {"method": "r²SCAN", "program": "dft", "energy_above_hull_meV_per_atom": 52, "magnetic_order": "antiferromagnetic"}, "notes_on_the_results": {"notes": ["With 2% less and more volume (steps of 0.02 in ln V), and the shape and atoms relaxed, in the same magnetic order, the pressure changes by +1.98 and −1.79 GPa, which is a bulk modulus of 94.2 GPa. Each 1% of volume changes a by 0.40% and c by 0.20%.", "The integral of the spin density's size, which is 0.33 μB per atom, changes by −3.71% when squeezed and by +3.48% when stretched, so d ln m/d ln V is 1.80."]}, "run_times": {"this_property": ["r²SCAN relaxation in a fixed cell, 5 runs (18 atoms, 350 k-points, spin-polarised): from 14 s (1 step) to 39 s (3 steps) on 16 vCPUs, summing to 2.2 min."]}}